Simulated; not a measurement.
{"formula": "Au5SnSb2", "space_group": "P2_1/m", "property": "Mössbauer parameters", "of": {"nucleus": "119Sn"}, "method": {"name": "r²SCAN", "program": "dft", "known_error": "In our tests its isomer shifts missed 27 measured ones by 0.12 mm/s on average, and its splittings were typically a quarter off, and too large for tin(II)."}, "notes": ["The parameters are for atoms at rest. Velocities are for the γ ray of 23.87 keV. The splitting has the sign of eQVzz, for the excited level's tabulated quadrupole moment Q of −132 mb (Stone, IAEA, INDC(NDS)-0833, 2021).", "The isomer shift is against CaSnO₃ or SnO₂, from the density at the nucleus by a straight line that is fitted to the measured shifts of 27 sites. How well it ranks similar crystals hasn't been tested.", "Spin–orbit coupling is left out, which can move the gradients at and beside Au, Sn and Sb. In our tests it moved some heavy elements' by next to nothing, and Bi's in Bi₂Se₃ by over half."], "structure": {"cell": {"a": 4.262, "b": 12.258, "c": 6.981, "beta": 101.3}, "sites": [["Au", "2e", 0.0165, 0.25, 0.1779], ["Au", "4f", 0.2372, 0.082, 0.9585], ["Au", "4f", 0.2688, 0.1366, 0.5649], ["Sn", "2e", 0.8323, 0.25, 0.7729], ["Sb", "4f", 0.3332, 0.5805, 0.6907]], "relaxed_in": "r²SCAN", "starting_structure": "a calculated one from the Alexandria database"}, "values": {"sites": {"Sn": {"isomer_shift_mm_per_s": 2.28, "quadrupole_splitting_mm_per_s": 0.69, "Vzz_1e21_V_per_m2": -7.59, "asymmetry": 0.75, "Vzz_axis": "at 42° to its shortest bond (to Au)"}}}, "ground_state": {"method": "r²SCAN", "program": "dft", "energy_above_hull_meV_per_atom": 42, "magnetic_order": "none"}, "notes_on_the_results": {"notes": ["By Löwdin's projections, Sn's valence shell holds 1.70 s and 2.75 p electrons, of which the p orbital along the axis of Vzz holds 0.99 electrons, and the two across it 0.88 each on average. These counts move charge from anions to cations, so they compare only between sites with like neighbours, and to about 0.03 electron. In our tests an imbalance of under 0.2 electron followed the gradient poorly. In a few test crystals an s electron was worth about +3.6 mm/s of shift, and a p electron −0.4."]}, "run_times": {"this_property": ["r²SCAN single point with electric field gradients, 2 runs (16 atoms): 49 s (240 k-points) and 63 s (560 k-points) on 16 vCPUs (Intel Xeon).", "r²SCAN single point (16 atoms, 240 k-points): 40 s on 16 vCPUs (Intel Xeon).", "Together these used 41 vCPU-minutes."]}}